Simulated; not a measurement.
{"material": "amorphous Zn₅₉In₄₁ oxide", "nominal_atomic_percent": {"In": 18.59, "O": 54.65, "Zn": 26.76}, "how_its_cells_were_made": "The learned potential PET-MAD-S 1.6 cooled 6 melts of about 97 atoms (starting temperature 2800 to 3500 K) at 64 to 190 K/ps, with its pressure corrected to DFT's, to 45% of their starting temperature, and then to 300 K in a few ps. VASP, in r²SCAN+rVV10 without spin, then relaxed each glass's atoms and volume at 0 K. Springs kept the hot anions from pairing. So fast a quench leaves more disorder than a real glass has, and the composition may really crystallise or unmix.", "cell": "Number 1 of 6. One cell's values scatter about the glass's.", "atoms_in_the_cell": {"In": 18, "O": 53, "Zn": 26}, "structure": {"method": "A learned potential's quench, last relaxed in r²SCAN+rVV10 by our DFT code.", "cubic_cell_side_angstrom": 10.763, "positions_angstrom": {"In": [[7.78, 8.0, 1.32], [0.59, 8.29, 7.12], [7.31, 1.69, 5.64], [10.73, 0.1, 1.62], [7.28, 3.77, 8.63], [8.57, 6.71, 6.56], [10.39, 2.55, 10.3], [2.45, 2.94, 8.69], [10.6, 5.45, 1.46], [3.42, 7.97, 4.91], [2.41, 2.95, 1.62], [0.72, 5.61, 4.88], [0.4, 8.43, 3.64], [5.76, 5.05, 5.9], [2.82, 0.03, 6.27], [8.39, 9.63, 4.63], [10.37, 8.12, 10.11], [5.77, 0.03, 2.62]], "O": [[10.2, 10.31, 3.7], [5.64, 0.66, 6.41], [7.92, 8.19, 3.36], [3.92, 9.03, 6.77], [9.62, 9.9, 9.04], [1.44, 8.71, 8.97], [9.16, 1.35, 0.74], [6.75, 6.17, 2.22], [2.1, 9.58, 4.64], [6.2, 2.13, 1.72], [6.79, 9.89, 1.09], [6.86, 5.68, 7.66], [10.21, 6.31, 3.32], [3.89, 0.4, 1.85], [7.45, 5.89, 4.99], [7.45, 0.78, 3.71], [4.11, 10.17, 9.61], [7.41, 8.58, 6.41], [6.9, 10.35, 9.06], [5.98, 2.33, 9.17], [9.06, 6.54, 0.43], [10.63, 2.36, 5.2], [4.13, 4.0, 2.12], [1.94, 6.84, 6.21], [5.86, 3.17, 4.94], [0.84, 3.87, 0.62], [3.37, 2.51, 10.53], [10.22, 5.1, 6.47], [8.74, 0.22, 6.2], [0.4, 2.33, 8.35], [6.24, 7.55, 10.56], [3.52, 6.41, 1.09], [0.85, 10.43, 6.9], [3.15, 1.5, 4.79], [1.45, 9.37, 1.97], [1.31, 1.5, 2.58], [10.08, 8.03, 5.49], [2.1, 7.07, 3.47], [9.17, 4.15, 9.58], [8.8, 4.07, 2.06], [9.5, 9.26, 0.89], [6.21, 4.72, 10.41], [3.89, 6.75, 8.82], [0.99, 6.84, 0.34], [8.12, 3.09, 6.88], [5.22, 9.13, 4.11], [9.89, 7.09, 8.26], [4.63, 6.27, 4.54], [1.8, 4.3, 3.67], [3.41, 1.47, 7.68], [4.09, 4.22, 6.93], [1.73, 4.92, 8.75], [1.07, 0.76, 10.56]], "Zn": [[3.04, 0.46, 0.06], [7.93, 4.96, 0.49], [4.32, 2.42, 6.09], [8.25, 10.59, 10.5], [1.52, 2.5, 4.35], [3.37, 8.64, 8.68], [3.0, 5.74, 7.38], [5.7, 9.37, 10.3], [5.35, 6.05, 0.94], [2.54, 6.06, 10.17], [2.34, 7.81, 1.51], [10.54, 5.24, 8.5], [3.34, 5.5, 3.09], [5.32, 2.89, 0.12], [5.8, 6.43, 9.08], [8.31, 5.5, 3.34], [10.57, 0.5, 5.46], [5.41, 3.11, 3.14], [5.72, 9.5, 6.08], [5.33, 0.71, 8.43], [10.05, 3.11, 6.83], [0.56, 0.08, 8.79], [6.24, 7.31, 3.84], [2.57, 0.0, 3.16], [8.2, 9.87, 7.74], [8.09, 2.21, 2.16]]}}, "density": {"method": "The volume that VASP's r²SCAN+rVV10 gave after the learned potential's quench.", "known_error": "It was 4% from the measured density (root mean square) in 45 oxide glasses and dense films.", "g_per_cm3": 6.15}, "thermal_conductivity": {"method": "Calculated by the harmonic theory of Allen and Feldman, in r²SCAN+rVV10 without spin, by our plane-wave PAW DFT code. That relaxed the cell's atoms again at its volume, to 0.003 eV/Å, and found its force constants by perturbation theory, at 500 eV and Γ. They were interpolated to 4×4×4 wavevectors, with the long-ranged forces of the Born charges. A mode's diffusivity sums its couplings to the others by the heat flux, and we gave that sum's delta function a Gaussian's standard deviation of 0.96 meV, which is four spacings of the lower half of the modes. The modes have Bose–Einstein statistics, and the structure is frozen at every temperature. Anharmonicity, the long free paths of sound waves, any electrons' heat and a film's interfaces are left out.", "known_error": "It usually reads low, and it failed its check on films. For about 55 bulk oxide glasses at room temperature, it gave a median 0.8 of the measured value, and 0.65 to 1.1 for eight in ten. About a quarter of those were measured as diffusivities, which we multiplied by our own heat capacities. For 19 oxide and nitride films the median was 0.8 too, but that range was 0.5 to 1.6, and it predicted the changes between one laboratory's films no better than assuming none. In–Zn and In–Ga–Zn oxides read 0.45 to 0.75, and no oxide of Hf or Zr could be checked. Other temperatures are nearly unchecked, and the cold values can be much lower still, as Si₃N₄'s was at 100 K.", "cautions": ["Some of these results are doubtful; see the notes after them."], "at_300_k_w_per_m_k": 0.766, "along_x_y_and_z_at_300_k_w_per_m_k": [0.775, 0.781, 0.742], "by_temperature_w_per_m_k": {"100 K": 0.456, "150 K": 0.584, "200 K": 0.669, "250 K": 0.727, "300 K": 0.766, "400 K": 0.812, "500 K": 0.837, "600 K": 0.851}, "notes_on_the_results": {"cautions": ["In this cell, the Bragg reflections are near or over our limit for a glass, so there may be some crystalline order."]}}, "dielectric_response": {"method": "Perturbation theory in r²SCAN+rVV10 by our DFT code, on a shifted 2×2×2 mesh, with the ions' part from the harmonic modes at Γ. One soft mode can dominate that part in a cell.", "known_error": "These weren't themselves checked against measurements. In 356 oxide cells both constants were a median 2% above those of a method in VASP, whose static constant erred by about 25% against measured oxides. That one was 1.6 to 1.8 times too high for five of nine films with much La or Zr, and only 0.4 to 0.6 of the four highest measured constants, those of Nb₂O₅, SrTa₂O₆, LaLuO₃ and a bismuth borate.", "electronic_dielectric_constant": 4.49, "static_dielectric_constant": 16.0, "mean_born_charges_e": {"In": 3.17, "O": -2.11, "Zn": 2.1}}, "notes_on_the_results": {"remarks": ["1 of the 6 melts showed Bragg peaks at first, and ended amorphous only when cooled again, faster."]}, "run_times": ["r²SCAN+rVV10 relaxation, perturbation theory with a field and Allen–Feldman sums in our DFT code (97 atoms): 723 s on 16 vCPUs (AMD EPYC)."]}